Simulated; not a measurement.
{"material": "amorphous Dy₀.₆Hf₀.₄O₁.₇ on SiGe₃", "family": "amorphous insulators on silicon, germanium and other cubic channels", "design": {"channel": "SiGe3", "host": "Dy", "guest": "Hf", "share": 0.4, "nitrogen": 0}, "what": "one cell of amorphous Dy₀.₆Hf₀.₄O₁.₇", "formula": "Dy22Hf15O63", "method": "Quenched from the melt with the learned potential PET-MAD, which also gave the vibrations, and relaxed with its cell in r²SCAN (our DFT code). The gap with vibrations is from one snapshot, so its difference from the gap at rest is noisy. A gap is at Γ. It passes over one filled level for every 20 anions, and up to as many empty ones that are spread over fewer than ten atoms. The optical permittivity is from r²SCAN in VASP.", "check_against_measurements": {"summary": "This method failed its check, against internal photoemission from one group on 12 channels and photoemission from seven groups on silicon. Between channels, a change in the insulator's conduction edge over the channel's valence edge was 0.68 eV off (root mean square), where 0.5 was allowed and predicting no change gives 0.70. A change of insulator was 0.69 eV off for electrons, against 0.64, and 0.87 for holes, against 0.92. Without silica, both were about twice as far off as predicting no change. Against internal photoemission, the conduction edges of insulators other than silica lay 0.5 eV too low on silicon, on average, and 0.5 eV too high on germanium. Barriers for holes were 0.7 eV too high on average, and Al₂O₃'s and HfO₂'s on silicon 0.9 to 2.3 eV too high. Nine of the alloy channels weren't compared, SiGe among them. The channel's gap, which the barrier for electrons subtracts, is unchecked, as are the density, the permittivity and the bonds.", "properties": {}}, "known_limit": "Where our DFT code holds a lanthanide's 4f shell in the core, it uses pslibrary's PAW files with an added f projector. That projector was set by agreement with VASP, so a repeat in VASP isn't wholly independent.", "caveats": ["The learned potential treated Dy as Y. DFT has Dy with its 4f shell in the core, so the edges leave out any 4f levels.", "By our own rule, a cell is partly crystallised if its cations' strongest Bragg peak is over half a perfect crystal's. Glassy ones have 0.15 to 0.4 of it, and some lie between.", "The hybrid's gaps of these glasses can miss those of real films by about 2 eV either way. Silica's is 9.9 eV against a measured 8.9 (Afanas'ev and Stesmans, 2000)."], "quench_ps": 13.8, "partly_crystallised": false, "density_g_cm3": 8.63, "optical_permittivity_zz": 3.886, "gap_ev": {"r2scan": 4.444, "hse06": 5.454, "dielectric_dependent_pbe0": 6.264, "dielectric_dependent_pbe0_with_vibrations": 6.05}, "cations": {"Dy": {"anions_around": 6.591, "median_bond_angstrom": 2.309}, "Hf": {"anions_around": 5.867, "median_bond_angstrom": 2.077}}, "largest_force_left_ev_angstrom": 0.034, "structure_from_learned_potential": {"lattice_angstrom": [[11.181, 0.0, 0.0], [0.0, 11.181, 0.0], [0.0, 0.0, 11.181]], "sites_fractional": [["O", 0.3659, 0.16, 0.1285], ["Dy", 0.2011, 0.285, 0.1538], ["Dy", 0.4721, 0.2103, 0.7184], ["Dy", 0.1944, 0.3924, 0.824], ["O", 0.5664, 0.288, 0.224], ["O", 0.474, 0.0603, 0.8427], ["O", 0.3537, 0.9936, 0.3387], ["Dy", 0.431, 0.1782, 0.3275], ["Dy", 0.1779, 0.642, 0.6413], ["Hf", 0.5988, 0.0057, 0.962], ["O", 0.5812, 0.8043, 0.4041], ["O", 0.1292, 0.0976, 0.1833], ["Dy", 0.8045, 0.5676, 0.4079], ["Hf", 0.465, 0.2906, 0.0425], ["O", 0.8711, 0.2329, 0.0488], ["O", 0.7947, 0.7283, 0.9467], ["O", 0.634, 0.1209, 0.625], ["O", 0.5144, 0.9302, 0.1171], ["Dy", 0.7391, 0.3466, 0.9145], ["O", 0.6146, 0.0704, 0.3635], ["Hf", 0.6745, 0.485, 0.6555], ["Dy", 0.4688, 0.5143, 0.8346], ["O", 0.3018, 0.5265, 0.728], ["O", 0.5856, 0.6865, 0.1373], ["O", 0.6166, 0.1889, 0.9973], ["Hf", 0.7973, 0.0739, 0.7026], ["O", 0.2987, 0.2788, 0.6599], ["Hf", 0.6923, 0.2264, 0.4718], ["O", 0.3661, 0.003, 0.5895], ["Dy", 0.27, 0.9724, 0.1585], ["O", 0.3086, 0.8789, 0.9836], ["O", 0.2122, 0.5294, 0.4806], ["Hf", 0.0932, 0.4226, 0.3885], ["O", 0.9367, 0.9338, 0.3179], ["O", 0.5446, 0.8366, 0.8972], ["O", 0.7559, 0.9183, 0.5995], ["O", 0.1193, 0.8357, 0.595], ["Dy", 0.5326, 0.4861, 0.2207], ["O", 0.8182, 0.2004, 0.3438], ["O", 0.1145, 0.5595, 0.9398], ["O", 0.9274, 0.7174, 0.4215], ["Hf", 0.9535, 0.3548, 0.6311], ["Hf", 0.9884, 0.1808, 0.9263], ["O", 0.8375, 0.1992, 0.8246], ["O", 0.3321, 0.7464, 0.5017], ["O", 0.9289, 0.7706, 0.756], ["Dy", 0.0099, 0.1341, 0.3335], ["O", 0.0699, 0.2781, 0.5063], ["O", 0.8362, 0.2161, 0.5858], ["Dy", 0.5615, 0.9617, 0.5272], ["O", 0.5997, 0.3535, 0.7615], ["O", 0.0593, 0.7903, 0.081], ["Hf", 0.2525, 0.9151, 0.4688], ["O", 0.7403, 0.9932, 0.1022], ["O", 0.8436, 0.4943, 0.9912], ["O", 0.7291, 0.5172, 0.2374], ["O", 0.71, 0.4048, 0.4941], ["O", 0.3669, 0.4112, 0.1323], ["O", 0.1693, 0.8268, 0.3235], ["Dy", 0.2717, 0.6519, 0.3277], ["O", 0.9683, 0.0201, 0.6679], ["O", 0.127, 0.2804, 0.9759], ["O", 0.1856, 0.7662, 0.8152], ["O", 0.1193, 0.0366, 0.4673], ["O", 0.0538, 0.2584, 0.7552], ["Dy", 0.8819, 0.8814, 0.0204], ["Hf", 0.749, 0.6117, 0.0832], ["Dy", 0.7319, 0.1823, 0.1739], ["Hf", 0.4558, 0.7687, 0.0417], ["O", 0.8296, 0.7471, 0.183], ["Dy", 0.1623, 0.1434, 0.6284], ["Hf", 0.511, 0.6818, 0.5194], ["O", 0.4993, 0.5242, 0.6161], ["Dy", 0.7013, 0.7829, 0.7609], ["O", 0.2032, 0.0141, 0.7706], ["Dy", 0.3678, 0.9042, 0.7856], ["O", 0.0002, 0.0001, 0.9188], ["O", 0.4506, 0.5655, 0.3804], ["Dy", 0.6588, 0.8751, 0.2435], ["O", 0.3117, 0.7212, 0.1496], ["O", 0.9484, 0.4678, 0.4846], ["Dy", 0.3627, 0.4087, 0.5225], ["O", 0.2755, 0.3209, 0.3574], ["O", 0.7379, 0.9693, 0.8498], ["O", 0.5874, 0.444, 0.0188], ["O", 0.0561, 0.498, 0.7061], ["O", 0.0429, 0.3202, 0.2573], ["O", 0.5193, 0.807, 0.6548], ["Hf", 0.0652, 0.8992, 0.7708], ["O", 0.0871, 0.5897, 0.2812], ["O", 0.3739, 0.6459, 0.9389], ["O", 0.5028, 0.2638, 0.493], ["Dy", 0.9384, 0.5881, 0.8469], ["Hf", 0.0062, 0.7633, 0.2652], ["Dy", 0.9372, 0.8861, 0.5136], ["O", 0.3887, 0.3297, 0.8852], ["O", 0.6474, 0.5973, 0.7988], ["O", 0.696, 0.6426, 0.5578], ["O", 0.8318, 0.4428, 0.7423], ["Hf", 0.2005, 0.7053, 0.9892]]}, "structure_after_r2scan": {"lattice_angstrom": [[11.072, 0.03, -0.047], [0.03, 11.174, -0.141], [-0.047, -0.141, 11.294]], "sites_fractional": [["O", 0.352, 0.1493, 0.1313], ["Dy", 0.1874, 0.2764, 0.1515], ["Dy", 0.4617, 0.2007, 0.7239], ["Dy", 0.1883, 0.3868, 0.8199], ["O", 0.5595, 0.2815, 0.2129], ["O", 0.4794, 0.0571, 0.8484], ["O", 0.3413, 0.9975, 0.3369], ["Dy", 0.4292, 0.1782, 0.3236], ["Dy", 0.1683, 0.6343, 0.6491], ["Hf", 0.6102, 0.0027, 0.9671], ["O", 0.6051, 0.8051, 0.4034], ["O", 0.1074, 0.0953, 0.1919], ["Dy", 0.8051, 0.5671, 0.4146], ["Hf", 0.4531, 0.2746, 0.0395], ["O", 0.8721, 0.2513, 0.0351], ["O", 0.7937, 0.7265, 0.9472], ["O", 0.6295, 0.1193, 0.6265], ["O", 0.5446, 0.9275, 0.123], ["Dy", 0.7312, 0.348, 0.9094], ["O", 0.6138, 0.0713, 0.3741], ["Hf", 0.666, 0.4859, 0.6612], ["Dy", 0.4644, 0.5064, 0.8482], ["O", 0.3019, 0.5183, 0.7269], ["O", 0.579, 0.6563, 0.114], ["O", 0.6161, 0.1854, 0.9962], ["Hf", 0.7942, 0.0662, 0.7004], ["O", 0.2916, 0.2756, 0.6553], ["Hf", 0.6926, 0.2221, 0.4742], ["O", 0.3669, 0.0089, 0.5874], ["Dy", 0.2468, 0.965, 0.1641], ["O", 0.3136, 0.8835, 0.9886], ["O", 0.2199, 0.5396, 0.4806], ["Hf", 0.1038, 0.4182, 0.3912], ["O", 0.8815, 0.9694, 0.3452], ["O", 0.5456, 0.8356, 0.9004], ["O", 0.7555, 0.9093, 0.6051], ["O", 0.1243, 0.8301, 0.5937], ["Dy", 0.5306, 0.4811, 0.2064], ["O", 0.8063, 0.2229, 0.3383], ["O", 0.1169, 0.5644, 0.9329], ["O", 0.9233, 0.7221, 0.4042], ["Hf", 0.9353, 0.361, 0.6174], ["Hf", 0.983, 0.1829, 0.9144], ["O", 0.8234, 0.1943, 0.8209], ["O", 0.3506, 0.7623, 0.4806], ["O", 0.9442, 0.7655, 0.7733], ["Dy", 0.9942, 0.142, 0.3462], ["O", 0.0638, 0.28, 0.5036], ["O", 0.8454, 0.1919, 0.576], ["Dy", 0.5596, 0.9581, 0.5309], ["O", 0.5864, 0.3525, 0.7535], ["O", 0.07, 0.7974, 0.0827], ["Hf", 0.2518, 0.9192, 0.4704], ["O", 0.7613, 0.0087, 0.1008], ["O", 0.8356, 0.4961, 0.995], ["O", 0.7308, 0.5211, 0.2405], ["O", 0.7494, 0.3968, 0.5215], ["O", 0.3559, 0.3993, 0.1301], ["O", 0.1574, 0.8263, 0.3263], ["Dy", 0.2839, 0.6537, 0.3273], ["O", 0.9701, 0.0137, 0.6731], ["O", 0.1256, 0.2764, 0.9706], ["O", 0.2015, 0.7694, 0.8124], ["O", 0.1056, 0.0315, 0.4701], ["O", 0.0392, 0.2606, 0.7505], ["Dy", 0.8892, 0.8823, 0.0121], ["Hf", 0.7539, 0.6209, 0.09], ["Dy", 0.7407, 0.2015, 0.1611], ["Hf", 0.4637, 0.7787, 0.0526], ["O", 0.8411, 0.7589, 0.1773], ["Dy", 0.1489, 0.1429, 0.6298], ["Hf", 0.521, 0.685, 0.5088], ["O", 0.4989, 0.5325, 0.6043], ["Dy", 0.6966, 0.7787, 0.7645], ["O", 0.2092, 0.0171, 0.7675], ["Dy", 0.3728, 0.9006, 0.7916], ["O", 0.0074, 0.0034, 0.9173], ["O", 0.4616, 0.5699, 0.3696], ["Dy", 0.7038, 0.9115, 0.2704], ["O", 0.3149, 0.7336, 0.1542], ["O", 0.9632, 0.4842, 0.4864], ["Dy", 0.3633, 0.409, 0.5317], ["O", 0.2724, 0.3206, 0.3619], ["O", 0.7461, 0.9613, 0.8526], ["O", 0.5705, 0.4236, 0.0102], ["O", 0.0493, 0.4926, 0.7059], ["O", 0.0353, 0.3246, 0.2611], ["O", 0.5199, 0.8061, 0.6541], ["Hf", 0.0725, 0.8995, 0.7704], ["O", 0.098, 0.582, 0.2707], ["O", 0.3781, 0.6487, 0.946], ["O", 0.5124, 0.279, 0.4825], ["Dy", 0.9336, 0.5836, 0.8529], ["Hf", 0.0175, 0.7379, 0.2545], ["Dy", 0.9395, 0.889, 0.5091], ["O", 0.3799, 0.3173, 0.8816], ["O", 0.6402, 0.5925, 0.8052], ["O", 0.703, 0.6408, 0.5672], ["O", 0.8262, 0.4387, 0.7495], ["Hf", 0.2101, 0.7087, 0.9837]]}, "run_times": ["r²SCAN and HSE06 on the channel's crystal in our DFT code (8 atoms): 227 s on 16 vCPUs (AMD EPYC).", "melt, quench and vibrations of the glass with PET-MAD, 6 runs (100 atoms): 856 to 1,541 s each on 4 vCPUs (AMD EPYC, Intel Xeon).", "r²SCAN relaxation of the glass in our DFT code, 6 runs (100 atoms): 119 to 404 s each on 16 vCPUs (AMD EPYC, Intel Xeon).", "levels of the glass in our DFT code, once with HSE06 and twice with dielectric-dependent PBE0, 6 runs (100 atoms): 365 to 754 s each on 16 vCPUs (AMD EPYC).", "melt and quench of the insulator on the channel with PET-MAD, 10 runs (220 atoms): 492 to 1,207 s each on 16 vCPUs (AMD EPYC, Intel Xeon).", "r²SCAN relaxation of the stack in our DFT code, 10 runs (220 atoms): 220 to 451 s each on 16 vCPUs (AMD EPYC)."]}